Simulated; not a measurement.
{"formula": "FrNiCoF6", "space_group": "Imma", "property": "electric field gradients and quadrupole couplings", "method": {"name": "r²SCAN+U (U = 2.4 eV on Ni and 2.3 eV on Co)", "program": "our DFT code", "known_error": "In our tests on 74 crystals, none a known magnet or with a U, 83 quadrupole couplings lay typically 10% from the measured ones, but small ones can be far off, and in four salts with nearly degenerate d orbitals Fe's Mössbauer splittings were mostly 1.6 to 3 times too large."}, "notes": ["The gradients are for atoms at rest. Vzz is the tensor's principal value of largest size. A coupling is the size of eQVzz/h, for the isotope's tabulated quadrupole moment Q (Stone, IAEA, INDC(NDS)-0833, 2021). A site's number counts its element's sites in the structure's order.", "The gradient at Ni is less sure than the known error says. In our repeats of gradients over 0.3 × 10²¹ V/m² that passed our other checks, our DFT code's and VASP's sizes differed by over a quarter at 17 of 48 sites of Ni and 12 of 44 of Ir, against 4% of all others.", "We haven't compared a gradient at Fr with measurement, so the known error doesn't cover it.", "The gradients are those of the magnetic state, whose order, uneven filling of the orbitals or slight distortion can give a site a gradient or an asymmetry that the structure's symmetry forbids. Where it makes a site's atoms differ, the largest is given. An NQR line leaves out the hyperfine field of that order, which would split it.", "The values leave out spin–orbit coupling.", "The remaining notes are on the crystal's structure and ground state.", "Nearly all the compounds of Fr from which the hull is built are copies of like elements' compounds, so a missing competing phase is likelier than usual.", "In our tests on five chlorides and bromides, the gap in r²SCAN with a U was up to 1.5 eV too narrow. We have tested no fluoride, whose gap may be several eV too narrow.", "r²SCAN+U can choose the wrong magnetic order, or give one to a crystal that really has none."], "caution": "The crystal's structure or ground state is in some doubt; see the notes after the results.", "values": {"sites": {"Fr": {"Vzz_1e21_V_per_m2": -3.54, "asymmetry": 0.55}, "Ni": {"Vzz_1e21_V_per_m2": -3.59, "asymmetry": 0.06, "isotope": "61Ni", "quadrupole_coupling_size_MHz": 14.1, "highest_NQR_line_MHz": 7.04}, "Co": {"Vzz_1e21_V_per_m2": 21.5, "asymmetry": 0.37, "Vzz_axis": "along b", "isotope": "59Co", "quadrupole_coupling_size_MHz": 218, "highest_NQR_line_MHz": 46.1}, "F1": {"Vzz_1e21_V_per_m2": 9.48, "asymmetry": 0.08}, "F2": {"Vzz_1e21_V_per_m2": 9.4, "asymmetry": 0.36}, "F3": {"Vzz_1e21_V_per_m2": 10.4, "asymmetry": 0.25}}}, "structure": {"cell": {"a": 7.336, "b": 7.313, "c": 10.282}, "sites": [["Fr", "4e", 0, 0.25, 0.6295], ["Ni", "4a", 0, 0, 0], ["Co", "4c", 0.25, 0.25, 0.25], ["F", "4e", 0, 0.25, 0.3183], ["F", "4e", 0, 0.25, 0.9296], ["F", "16j", 0.1956, 0.0619, 0.1292]], "relaxed_in": "r²SCAN+U (U = 2.4 eV on Ni and 2.3 eV on Co)", "starting_structure": "a guess, made by putting other elements into another crystal's structure, with its cell estimated from like compounds, by learned potentials and a fit to DFT's volumes"}, "ground_state": {"method": "r²SCAN+U", "program": "our DFT code", "energy_above_hull_meV_per_atom": 0, "magnetic_order": "ferrimagnetic"}, "notes_on_the_results": {"notes": ["By Löwdin's projections, Co's d orbitals hold 6.71 electrons, and dxy + dx²−y² − (dxz + dyz)/2 − dz² is +0.76, with z along the axis of Vzz. These counts move charge from anions to cations, so they compare only between sites with like neighbours, and to about 0.03 electron. A positive imbalance makes Vzz more positive, but uneven p orbitals, which aren't counted, often outweigh it.", "The remaining notes are on the crystal's structure and ground state.", "The electrons with a U may settle in several states, and this is the lowest that a search found in this cell."]}, "run_times": {"this_property": ["Our DFT code, r²SCAN+U single point with electric field gradients (18 atoms, 144 k-points, spin-polarised): 37 s on 16 vCPUs (Intel Xeon).", "Our DFT code, r²SCAN+U single point (18 atoms, 144 k-points, spin-polarised): 42 s on 16 vCPUs (Intel Xeon).", "Together these used 21 vCPU-minutes."]}}